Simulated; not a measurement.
{"formula": "Li2MgGeCl6", "space_group": "R3", "property": "refractive index and optical absorption", "method": {"name": "r²SCAN by independent particles, moved to HSE06's gap, without excitons, local fields, phonons or spin–orbit coupling", "program": "dft", "known_error": "In our tests on 54 crystals with direct gaps over 1.2 eV, it missed the refractive index measured below the gap by 3% on average, while Abbe numbers were about a quarter too high, and absorption near the edge was often only half the measured."}, "notes": ["The onsets rest on HSE06's gap, which is too narrow in such halides, and leave out excitons, which lower a real edge and so take back part of that error. In our tests on five, that gap lay from 1.5 eV under the measured edge of absorption to 0.3 above it.", "Coordinates of k are in the reciprocal axes of the conventional cell.", "The remaining notes are on the crystal's structure and ground state.", "The gap of a halide in r²SCAN is typically 25 to 35% too narrow, by our tests."], "values": {"refractive_index_at_long_wavelengths": 1.9, "electronic_permittivity": 3.62, "refractive_index_at_589_nm": 1.96, "refractive_index_at_589_nm_by_polarisation": {"across c": 1.96, "along c": 1.95}, "birefringence_at_long_wavelengths": 0.006, "birefringence_at_589_nm": 0.006, "abbe_number": 24, "onset_of_direct_absorption_at_1_per_μm_eV": 4.91, "onset_above_band_gap_eV": 0.03, "onset_of_direct_absorption_at_10_per_μm_eV": 5.0, "direct_absorption_at_589_nm_per_μm": 0, "efficiency_of_an_ideal_solar_cell_0.5_μm_thick_by_direct_absorption_percent": 0.0}, "structure": {"cell": {"a": 6.422, "c": 17.729}, "sites": [["Li", "3a", 0, 0, 0], ["Li", "3a", 0, 0, 0.4932], ["Mg", "3a", 0, 0, 0.6889], ["Ge", "3a", 0, 0, 0.1926], ["Cl", "9b", 0.0128, 0.7001, 0.5976], ["Cl", "9b", 0.0117, 0.3401, 0.7596]], "relaxed_in": "r²SCAN", "starting_structure": "a calculated one from the Alexandria database"}, "ground_state": {"method": "r²SCAN", "program": "dft", "energy_above_hull_meV_per_atom": 53, "magnetic_order": "none"}, "notes_on_the_results": {"notes": ["Every transition is moved up by 0.61 eV, which makes the least direct gap 4.91 eV, as in HSE06. The band gap in HSE06 is 4.89 eV, and without phonons nothing is absorbed between the two.", "The transition across r²SCAN's least direct gap, at the zone-boundary point k = (0, 0, 1.5), is allowed: its Kane energy 2|p|²/m is 1.36 eV, as a mean over polarisations (0.00 across c and 4.1 along c).", "The polarisations' onsets lie close together: their spread, from where one reaches 1 per μm to where all do, is 0.06 eV.", "Up to 12 eV, the mean ε₂, smoothed by 0.1 eV, has peaks of 7.1 at 5.3 eV, 5.4 at 6.8 eV and 5.4 at 10.5 eV."]}, "run_times": {"this_property": ["HSE06 single point with band energies (10 atoms, 3×3×3 k-mesh, bands at 6 k-points): 14 s on 16 vCPUs (Intel Xeon).", "r²SCAN single point with independent-particle optics (10 atoms, 98 k-points, 77 bands, k·p interpolation between the k-points): 39 s on 4 vCPUs (Intel Xeon).", "r²SCAN single point with independent-particle optics (10 atoms, 98 k-points, 1 k-point for the optics, 22 empty bands): 19 s on 4 vCPUs (Intel Xeon).", "Together these used 7.6 vCPU-minutes."]}}